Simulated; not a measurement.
{"material": "amorphous SiO₂/largely crystalline HfO₂ with an oxide layer of 75% Pb and 25% Sc", "family": "dipole layers between amorphous silica and largely crystalline hafnia", "design": {"dopant": "Sc", "codopant": "Pb", "share": 75}, "added_cations_1e14_per_cm2": {"Pb": 5.44, "Sc": 1.81}, "method": "Learned potentials made this structure. NEP89 quenched the two films, and PET-MAD relaxed them, and then, with every mass set to 25 u, melted the middle of the stack at 5000 K, held it at 3200 K for 4.5 ps, cooled it to 1400 K in 9 ps and then to 100 K, and relaxed it. r²SCAN at 500 eV (PAW, Γ point, dipole correction) then relaxed it for up to 12 steps, towards 0.12 eV/Å. Atoms tagged 0 stayed where the potentials put them, and those tagged 2 moved as one body. The undoped stacks' and crystalline oxides' values were calculated beforehand in the DFT code, with the same PAW files. A threshold shift is the vacuum step of a blank, which is the same stack with a layer of HfO₂, less this stack's.", "check_against_measurements": "This method missed its check: for six elements, differences between mean shifts were 0.32 V off, where 0.25 was allowed and predicting no change gives 0.44. That supports a large change's direction, and not its size. The other quantities are unchecked. No measured shift was compared for Pb. Measured with Sc alone, in other stacks: −0.05 V for a whole film of its oxide, with fixed charge taken out (Adachi et al., ECS Transactions 11(4), 157, 2007).", "limits": "There is no silicon channel, gate metal or fixed charge, and the layer was put at the interface by hand. The potentials have no explicit long-range electrostatics. PET-MAD's energies favour large dipoles more than r²SCAN's do, so it probably exaggerates differences between layers. The slab's free faces can set its gap. The melt's height is fixed by an assumed volume for each oxide, which the added thickness mostly repeats.", "note": "This is one small glass. Its step scatters from glass to glass by 0.6 to 1.2 V, depending on the layer, so only the mean of many is a prediction. A state's shares are as the DFT code divides it among the atoms, and another division would give other shares.", "zero_of_the_shifts": "The blank only adds HfO₂ to HfO₂, which should shift nothing, yet its vacuum step lies 0.26 ± 0.05 V from that of the stack with no layer, for an unknown cause. So the zero of these shifts is unsure by about that much, and those from the blank were mostly more negative than the measured ones.", "threshold_shift_of_all_cells_V": {"mean": -0.781, "standard_error": 0.069, "cells": 127, "mean_from_the_stack_with_no_layer": -0.507}, "r2SCAN": {"vacuum_step_hafnia_less_silica_eV": 0.391, "slab_gap_eV": 3.476, "highest_filled_state_shares": {"Si": 0.0, "O": 0.95, "Hf": 0.05, "Pb": 0.0, "Sc": 0.0}, "lowest_empty_state_shares": {"Si": 0.26, "O": 0.56, "Hf": 0.02, "Pb": 0.16, "Sc": 0.0}, "threshold_shift_V": -1.919, "largest_force_left_eV_per_angstrom": 0.849, "dopants": {"Pb": {"effective_coordination_number": 3.5, "oxygen_bond_angstrom": 2.357, "share_of_its_oxygens_on_Si": 0.53, "share_of_its_oxygens_on_Hf": 0.58}, "Sc": {"effective_coordination_number": 4.55, "oxygen_bond_angstrom": 2.045, "share_of_its_oxygens_on_Si": 0.4, "share_of_its_oxygens_on_Hf": 0.8}}, "Si_O_Si_bridges": 41, "oxygens_on_one_Si": 13, "O_O_bonds": 0}, "structure_from_the_learned_potentials": {"cell_angstrom": [10.5, 10.5, 29.0], "elements": "Si O O O O O O O O O Si O Si O O Si Si Si O O O O Si O O O O O Si O O Si O O O Si Si O O O O O O O O Si O Si O O Si Si Si O Si Si Si Si O O Si O O Si O O O Si O O Si O O O Hf Hf Hf O O Hf Hf O O O O Hf O O O Hf O O Hf O O O Hf O O Hf Hf Hf O Hf O O O O Hf O Hf O O O Hf Hf O O O O Hf O Hf O Hf O O O O Hf O O O O O O O Hf O O O O Hf Hf O O Pb O Sc Pb Sc O O O Pb O O O Pb Pb Pb", "tags": "10111111100010110000100100100100111111000100100010111111100011001100011121121111111122221112121212122121122122222111212221212212122211211121122211111111111111111", "positions_angstrom": [[6.832, 3.928, 16.572], [1.604, 3.578, 8.435], [9.154, 1.64, 9.359], [1.819, 5.193, 10.815], [5.378, 3.342, 16.241], [8.043, 9.864, 9.824], [6.659, 1.1, 11.351], [3.405, 4.876, 12.801], [5.457, 9.448, 10.444], [5.848, 6.997, 8.798], [1.526, 3.075, 6.902], [8.261, 9.441, 5.171], [9.985, 1.76, 10.713], [1.726, 1.472, 6.837], [8.946, 7.023, 14.173], [2.232, 5.894, 12.264], [8.939, 3.014, 5.817], [4.393, 4.19, 6.844], [9.164, 0.213, 7.294], [5.529, 4.785, 5.786], [4.283, 1.243, 10.282], [5.599, 0.946, 6.0], [9.341, 0.075, 5.676], [0.164, 8.588, 13.357], [7.541, 5.536, 7.355], [2.897, 3.779, 6.238], [5.267, 3.423, 11.481], [0.413, 10.182, 5.414], [8.28, 0.438, 8.614], [0.938, 5.921, 13.328], [4.138, 5.215, 8.077], [7.196, 8.347, 5.803], [0.439, 9.344, 16.501], [9.818, 6.774, 11.582], [2.779, 9.654, 9.88], [10.204, 7.027, 13.149], [1.978, 8.55, 8.937], [3.774, 7.329, 18.055], [1.435, 9.415, 7.654], [3.192, 10.084, 5.766], [8.231, 4.339, 5.114], [0.318, 3.114, 10.686], [5.116, 2.912, 7.54], [6.744, 0.899, 8.329], [8.454, 7.018, 9.474], [7.1, 5.345, 5.796], [7.702, 2.66, 6.841], [7.386, 6.855, 8.299], [3.138, 7.42, 8.776], [7.171, 6.848, 5.115], [0.961, 4.311, 9.759], [4.381, 6.395, 9.106], [5.186, 1.813, 11.555], [10.084, 0.751, 11.858], [4.298, 10.259, 9.607], [9.966, 6.803, 9.984], [6.918, 10.005, 11.024], [1.708, 10.411, 6.398], [7.702, 8.119, 7.332], [9.097, 1.572, 5.025], [4.409, 0.652, 14.471], [3.367, 1.558, 15.342], [4.488, 10.1, 7.995], [6.295, 1.896, 7.138], [0.621, 7.916, 9.588], [3.743, 9.682, 14.156], [5.653, 8.899, 5.821], [4.717, 10.113, 6.386], [10.487, 3.394, 6.328], [10.344, 5.374, 9.28], [4.832, 4.933, 11.922], [4.439, 5.782, 10.58], [4.711, 5.963, 23.974], [9.265, 4.239, 18.327], [5.086, 6.013, 18.68], [6.15, 9.466, 22.448], [0.017, 2.565, 18.545], [3.736, 5.992, 20.223], [8.934, 9.478, 19.998], [7.638, 0.589, 19.729], [2.681, 7.768, 19.805], [1.272, 4.289, 18.349], [1.15, 2.578, 20.311], [6.393, 5.973, 20.304], [2.269, 5.965, 23.923], [0.899, 2.466, 22.443], [9.962, 9.465, 23.974], [5.035, 0.716, 22.157], [7.373, 5.31, 15.93], [2.6, 4.225, 19.854], [8.93, 0.54, 14.799], [10.284, 7.716, 22.16], [8.25, 7.103, 16.457], [5.036, 7.714, 22.161], [3.6, 9.547, 19.704], [10.285, 4.216, 22.158], [2.47, 0.6, 19.924], [2.269, 2.466, 23.916], [6.406, 0.969, 18.082], [8.816, 4.214, 23.552], [6.153, 2.465, 22.453], [7.896, 4.154, 19.88], [9.962, 5.965, 23.974], [7.7, 7.758, 19.811], [6.763, 7.14, 17.977], [5.035, 4.214, 22.16], [2.311, 0.713, 21.961], [7.877, 2.727, 16.242], [0.9, 5.966, 22.448], [2.269, 9.469, 23.921], [3.563, 4.213, 23.549], [7.52, 2.468, 23.93], [7.563, 4.211, 21.967], [5.9, 5.752, 12.756], [10.408, 5.936, 18.698], [10.4, 9.492, 18.546], [7.563, 0.72, 21.968], [6.394, 2.534, 20.286], [7.562, 7.715, 21.966], [4.71, 9.464, 23.972], [3.563, 0.713, 23.546], [4.013, 4.32, 18.28], [6.15, 5.964, 22.45], [5.877, 0.518, 15.144], [3.564, 7.714, 23.55], [7.52, 9.468, 23.921], [9.15, 7.744, 18.202], [2.313, 4.217, 21.962], [1.106, 9.418, 20.312], [8.814, 7.714, 23.55], [9.964, 2.464, 23.972], [10.284, 0.714, 22.156], [7.727, 8.898, 15.695], [1.171, 7.68, 18.408], [4.711, 2.462, 23.975], [1.193, 5.919, 20.32], [6.47, 9.405, 20.288], [7.535, 0.618, 16.289], [7.52, 5.966, 23.923], [8.903, 2.301, 19.853], [8.917, 5.994, 20.091], [2.312, 7.715, 21.966], [0.9, 9.465, 22.446], [8.816, 0.715, 23.551], [10.141, 6.107, 16.542], [3.607, 2.249, 19.655], [0.765, 0.709, 15.274], [7.316, 9.201, 12.369], [8.722, 9.301, 13.932], [9.708, 4.083, 15.311], [5.254, 2.563, 18.604], [6.623, 4.222, 18.22], [1.092, 0.731, 18.442], [0.336, 2.539, 16.501], [3.265, 3.703, 15.835], [2.79, 7.403, 12.218], [4.546, 1.372, 12.96], [8.912, 0.395, 17.895], [2.098, 9.573, 12.476], [5.5, 7.81, 13.503], [1.778, 7.606, 16.24]]}, "structure_after_r2SCAN": {"cell_angstrom": [10.5, 10.5, 29.0], "elements": "Si O O O O O O O O O Si O Si O O Si Si Si O O O O Si O O O O O Si O O Si O O O Si Si O O O O O O O O Si O Si O O Si Si Si O Si Si Si Si O O Si O O Si O O O Si O O Si O O O Hf Hf Hf O O Hf Hf O O O O Hf O O O Hf O O Hf O O O Hf O O Hf Hf Hf O Hf O O O O Hf O Hf O O O Hf Hf O O O O Hf O Hf O Hf O O O O Hf O O O O O O O Hf O O O O Hf Hf O O Pb O Sc Pb Sc O O O Pb O O O Pb Pb Pb", "tags": "10111111100010110000100100100100111111000100100010111111100011001100011121121111111122221112121212122121122122222111212221212212122211211121122211111111111111111", "positions_angstrom": [[6.936, 3.683, 15.941], [1.604, 3.578, 8.435], [9.134, 1.651, 9.342], [1.92, 5.107, 10.722], [5.493, 3.675, 15.227], [8.046, 9.841, 9.791], [6.67, 1.015, 11.385], [3.556, 4.866, 12.748], [5.454, 9.422, 10.401], [5.848, 6.997, 8.798], [1.526, 3.075, 6.902], [8.261, 9.441, 5.171], [10.068, 1.739, 10.63], [1.726, 1.472, 6.837], [9.12, 6.831, 13.954], [2.382, 5.824, 12.137], [8.939, 3.014, 5.817], [4.393, 4.19, 6.844], [9.164, 0.213, 7.294], [5.529, 4.785, 5.786], [4.326, 1.251, 10.27], [5.599, 0.946, 6.0], [9.341, 0.075, 5.676], [0.278, 8.388, 12.982], [7.541, 5.536, 7.355], [2.897, 3.779, 6.238], [5.402, 3.399, 11.479], [0.413, 10.182, 5.414], [8.28, 0.438, 8.614], [1.091, 5.765, 13.197], [4.138, 5.215, 8.077], [7.196, 8.347, 5.803], [0.229, 8.673, 16.009], [9.884, 6.465, 11.432], [2.784, 9.675, 9.852], [10.359, 6.819, 12.93], [1.994, 8.55, 8.935], [3.915, 6.776, 17.51], [1.435, 9.415, 7.654], [3.192, 10.084, 5.766], [8.231, 4.339, 5.114], [0.238, 3.178, 10.648], [5.116, 2.912, 7.54], [6.744, 0.899, 8.329], [8.483, 7.003, 9.436], [7.1, 5.345, 5.796], [7.702, 2.66, 6.841], [7.386, 6.855, 8.299], [3.153, 7.421, 8.768], [7.171, 6.848, 5.115], [0.963, 4.32, 9.719], [4.39, 6.387, 9.114], [5.232, 1.8, 11.56], [10.328, 0.642, 11.652], [4.311, 10.269, 9.604], [10.008, 6.759, 9.872], [6.914, 9.932, 10.998], [1.708, 10.411, 6.398], [7.702, 8.119, 7.332], [9.097, 1.572, 5.025], [4.635, 0.471, 14.346], [3.804, 1.219, 15.526], [4.488, 10.1, 7.995], [6.295, 1.896, 7.138], [0.626, 7.923, 9.566], [4.008, 9.506, 13.96], [5.653, 8.899, 5.821], [4.717, 10.113, 6.386], [10.487, 3.394, 6.328], [10.433, 5.396, 9.097], [4.996, 4.937, 11.904], [4.502, 5.718, 10.547], [4.839, 5.436, 23.449], [9.386, 3.705, 17.843], [5.239, 5.477, 18.115], [6.277, 8.939, 21.922], [0.051, 1.986, 18.092], [3.897, 5.425, 19.664], [9.048, 9.003, 19.463], [7.792, 0.124, 19.283], [2.851, 7.215, 19.288], [1.4, 3.747, 17.875], [1.273, 1.971, 19.773], [6.523, 5.443, 19.756], [2.397, 5.438, 23.398], [1.027, 1.938, 21.917], [10.089, 8.938, 23.449], [5.163, 0.189, 21.631], [7.804, 4.983, 15.5], [2.734, 3.67, 19.339], [9.268, 0.262, 14.484], [10.412, 7.188, 21.634], [8.532, 6.792, 16.013], [5.164, 7.187, 21.636], [3.745, 9.001, 19.194], [10.413, 3.689, 21.633], [2.625, 0.061, 19.388], [2.397, 1.939, 23.39], [6.606, 0.483, 17.602], [8.943, 3.687, 23.026], [6.28, 1.938, 21.927], [7.986, 3.688, 19.352], [10.089, 5.438, 23.449], [7.806, 7.252, 19.313], [6.91, 6.677, 17.464], [5.163, 3.687, 21.635], [2.438, 0.186, 21.435], [7.878, 2.385, 15.677], [1.028, 5.439, 21.923], [2.397, 8.942, 23.396], [3.691, 3.686, 23.023], [7.648, 1.941, 23.405], [7.691, 3.684, 21.442], [6.082, 5.799, 12.645], [10.56, 5.388, 18.234], [10.533, 8.976, 18.083], [7.69, 0.194, 21.442], [6.48, 2.049, 19.755], [7.69, 7.188, 21.441], [4.838, 8.937, 23.446], [3.691, 0.186, 23.021], [4.142, 3.749, 17.715], [6.277, 5.437, 21.925], [6.188, 0.273, 14.705], [3.692, 7.186, 23.024], [7.648, 8.942, 23.396], [9.32, 7.221, 17.82], [2.441, 3.69, 21.437], [1.236, 8.95, 19.789], [8.942, 7.188, 23.025], [10.091, 1.937, 23.446], [10.412, 0.188, 21.631], [7.86, 8.651, 15.371], [1.328, 7.184, 17.932], [4.838, 1.936, 23.449], [1.359, 5.406, 19.81], [6.606, 8.905, 19.774], [7.801, 0.324, 15.899], [7.648, 5.439, 23.398], [9.001, 1.863, 19.487], [9.047, 5.465, 19.605], [2.44, 7.188, 21.44], [1.028, 8.938, 21.921], [8.943, 0.188, 23.026], [10.407, 5.642, 16.102], [3.746, 1.731, 19.18], [1.058, 0.22, 15.228], [7.36, 9.053, 12.265], [8.936, 9.078, 13.641], [9.85, 3.656, 14.827], [5.363, 2.004, 18.103], [6.692, 3.724, 17.613], [1.347, 0.166, 17.769], [0.357, 2.113, 16.064], [3.295, 3.415, 15.497], [2.805, 7.35, 11.986], [4.511, 1.376, 12.938], [9.221, 0.183, 17.533], [2.251, 9.485, 12.373], [5.766, 7.75, 13.798], [1.828, 7.068, 15.747]]}, "run_times": ["melt and quench of 2 cells with the learned potential PET-MAD, 64 runs (161 atoms): 2,574 to 8,389 s each on 4 vCPUs (AMD EPYC, Intel Xeon).", "r²SCAN relaxation, 128 runs (161 atoms): 114 to 1,259 s each on 16 vCPUs (AMD EPYC, Intel Xeon).", "HSE06 single point, 4 runs (161 atoms): 429 to 962 s each on 16 vCPUs (AMD EPYC, Intel Xeon)."]}